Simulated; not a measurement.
{"formula": "La6Ge2Si", "space_group": "Immm", "property": "optical response and colour of a metal", "method": {"name": "r²SCAN", "program": "dft", "known_error": "In our tests on 21 metals, its reflectance near 633 nm missed the measured one by 4 percentage points in the median, but by 19 to 28 in copper, TiN and AuAl₂, and in an earlier test by 38 in VN."}, "notes": ["The spectrum is that of independent particles, without local fields or spin–orbit coupling. The free electrons' damping isn't calculated, but taken as 0.1 eV. The transitions between bands are smeared by 0.1 eV, and their lifetimes, which would smooth peaks and dips, are left out.", "A reflectance is a flat surface's at normal incidence, and the colour is that of its mirror reflection in daylight. They and ε are means over polarisations. The film is free-standing and has that mean ε, and the sunlight is AM1.5G. The sphere is far smaller than the wavelength, and a value for a range is a mean over photon energy.", "r²SCAN misplaces the f levels of La, so the transitions from or to them are unreliable.", "The lowest plasmon is taken as the first energy at which ε₁ rises through zero with an ε₂ under 2, or under 5 if that zero is sharp. The strongest peak of energy loss can lie far higher. Over 8 eV ε₁ often grazes zero, so the plasmon can be many eV wide, and another zero could have counted. Its energy hasn't been tested against measurement."], "structure": {"cell": {"a": 9.859, "b": 10.417, "c": 10.519}, "sites": [["La", "8l", 0, 0.3057, 0.2539], ["La", "8m", 0.2184, 0, 0.1724], ["La", "8n", 0.2602, 0.3246, 0], ["Ge", "4g", 0, 0.1294, 0], ["Ge", "4i", 0, 0, 0.382], ["Si", "2b", 0, 0.5, 0.5], ["Si", "2d", 0.5, 0, 0.5]], "relaxed_in": "r²SCAN", "starting_structure": "a calculated one from the Alexandria database"}, "values": {"unscreened_plasma_energy_of_free_electrons_eV": 1.39, "least_unscreened_plasma_energy_over_polarisations_eV": 1.21, "polarisation_of_plasmon_and_onset": "along c", "lowest_plasmon_eV": 12.43, "interband_onset_eV": null, "reflectance_percent": {"450 nm": 52, "550 nm": 54, "633 nm": 58, "650 nm": 58}, "permittivity_at_633_nm": {"ε1": -2.7, "ε2": 24}, "interband_ε2": {"0.5 eV": 70, "0.75 eV": 45, "1 eV": 32, "1.25 eV": 31, "1.5 eV": 26, "2 eV": 23, "3 eV": 13, "5 eV": 7.3}, "plasmonic_quality_−ε1/ε2_at_633_nm": 0.11, "colour_CIELAB": {"L*": 79, "a*": 3, "b*": 3, "C*": 4}, "sunlight_absorbed_by_an_opaque_piece_percent": 43, "daylight_through_a_10_nm_film_percent": 24, "width_of_hyperbolic_range_eV": 0.0, "absorption_of_a_small_sphere_in_water_um2_per_um3": {"400 to 700 nm": 16, "700 to 1350 nm": 4.7}, "mean_interband_ε2_from_800_to_2500_nm": 38}, "ground_state": {"method": "r²SCAN", "program": "dft", "energy_above_hull_meV_per_atom": 96, "magnetic_order": "none"}, "notes_on_the_results": {"notes": ["The free electrons' plasma energy is 1.39 eV (1.2 along a, 1.4 along b and 1.5 along c). The plasmon is given for light polarised along c, where the crystal conducts best. That polarisation's ε₁ first rises through zero at 0.99 eV, but with an ε₂ of 32 that is too damped to count as a plasmon. The lowest zero that is sharp, or has little loss, is the plasmon at 12.43 eV.", "For light polarised along c, the ε₂ of the transitions between bands is already over 1 at 0.3 eV, the lowest energy that is looked at, so no onset is given. A clear window, in which it stays under 1 just above the plasmon, is looked for only where the plasmon lies under 5 eV.", "At 633 nm, depending on the polarisation, it reflects 59% along a, 60% along b and 56% along c, a contrast of 3 points by the unrounded values.", "The absorption of a small sphere of it in water has no strong, clear peak between 0.5 and 5 eV, but rises to 71 μm² per μm³ by 5 eV. The sphere's plasmon needs ε₁ near −3.5 and a small ε₂.", "From 0.56 eV to 0.98 eV, ε₁ is negative for one polarisation and positive for another. But to count as hyperbolic it has to be larger in size than ε₂ in both, and no such range is 0.05 eV wide. Within that stretch it comes nearest at 0.75 eV, where ε is 9.1 + 42i along a, 5.5 + 49i along b and −9.7 + 45i along c."]}, "run_times": {"this_property": ["r²SCAN single point with independent-particle optics (18 atoms, 108 k-points, 388 bands, k·p interpolation between the k-points): 68 s on 16 vCPUs (AMD EPYC)."]}}